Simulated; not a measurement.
{"formula": "Mg4Pt2In5", "space_group": "P2/m", "property": "plasma frequency and Fermi velocity", "method": {"name": "r²SCAN", "program": "The DFT code and BoltzTraP2 26.3.1", "known_error": "In our tests on 28 metals, its plasma frequencies missed the measured ones by 13% in the median and were mostly too high, most of all in the magnets Fe and FeSn, at 1.7 and 2.6 times the measured."}, "notes": ["BoltzTraP2 interpolated the bands from 13778 irreducible k-points. The sums over the Fermi surface are at 300 K, without spin–orbit coupling. The plasma frequency is Drude's, unscreened. All electrons are taken to have one mean free path λ, which isn't calculated. Correlations that make electrons heavier are left out."], "values": {"plasma_frequency_eV": 5.68, "rms_fermi_velocity_1e5_m_per_s": 8.71, "resistivity_times_mean_free_path_1e-16_ohm_m2": 14.1, "lowest_plasma_frequency_eV": 4.84, "highest_plasma_frequency_eV": 6.31, "resistivity_times_mean_free_path_along_best_axis_1e-16_ohm_m2": 11.7, "resistivity_times_mean_free_path_along_worst_axis_1e-16_ohm_m2": 18.8}, "structure": {"cell": {"a": 7.585, "b": 3.207, "c": 9.506, "beta": 92.62}, "sites": [["Mg", "2m", 0.3013, 0, 0.1453], ["Mg", "2m", 0.305, 0, 0.5641], ["Pt", "2n", 0.4144, 0.5, 0.3559], ["In", "1b", 0, 0.5, 0], ["In", "2n", 0.0398, 0.5, 0.3357], ["In", "2n", 0.349, 0.5, 0.8579]], "relaxed_in": "r²SCAN", "starting_structure": "a calculated one from the Alexandria database"}, "ground_state": {"method": "r²SCAN", "program": "dft", "energy_above_hull_meV_per_atom": 63, "magnetic_order": "none"}, "notes_on_the_results": {"notes": ["The plasma frequency is 6.31 eV along b, 5.81 normal to the bc plane and 4.84 along c, with a root mean square of 5.68. On their own k-mesh, these sums have 0.34 states per eV and atom at the Fermi level.", "The resistivity times λ is 11.7 × 10⁻¹⁶ Ω m² along b, 13.5 normal to the bc plane and 18.8 along c, with a harmonic mean of 14.1."]}, "run_times": {"this_property": ["r²SCAN single point with band energies, 22 runs (11 atoms, 192 k-points): from 12 s (bands at 95 k-points) to 66 s (bands at 1,531 k-points) on 16 vCPUs (AMD EPYC), summing to 13 min.", "BoltzTraP2, band interpolation and Boltzmann transport, 4 runs (11 atoms): from 7 s (7 bands, 95 irreducible k-points) to 23 s (8 bands, 1,771 irreducible k-points) on 4 vCPUs (AMD EPYC), summing to 48 s.", "BoltzTraP2, band interpolation and Boltzmann transport, 2 runs (11 atoms, 8 bands): 90 s (4,900 irreducible k-points) and 11 min (13,778 irreducible k-points) on 32 vCPUs.", "Together these used 10 vCPU-hours."]}}